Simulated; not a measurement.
{"formula": "YIn2AlS6", "space_group": "C2/c", "property": "lattice thermal conductivity", "of": {"temperature_K": 300}, "method": {"name": "the phonons' Boltzmann equation with three-phonon, four-phonon and isotope scattering, and wave-like tunnelling between branches, on forces from r²SCAN+rVV10", "program": "The DFT code, phono3py 4.13 and FourPhonon 1.3, with our own scripts for the force constants", "known_error": "In our test of r²SCAN near 300 K on 44 crystals that are bonded in three dimensions, it lay typically 13% above single crystals' measured values and 50% above polycrystals', and one in ten was off by a factor of 2."}, "notes": ["The crystal is taken as perfectly ordered, and any mixing of its elements on one kind of site, as in a solid solution, would usually lower the conductivity, and greatly if their masses differ widely.", "The conductivity is a mean over directions, for the perfect lattice as it is at 0 K, whether or not that survives to this temperature.", "The force constants were fitted to the forces in 70 randomly displaced supercells, with Born charges found by perturbation theory with r²SCAN.", "The strongest bonds set the cubic forces' share, which says little of a loosely held atom.", "The carriers' medians are weighted by the heat that each mode carries, and that of the free path needn't be the product of the other two. These medians follow whichever modes still carry the heat, so more scattering can raise them.", "Branches are counted from the lowest at each wavevector.", "The phonons' mesh has 350 wavevectors, and a listed mode's share of the heat is that of all its equivalent wavevectors together. The modes nearest Γ also stand for the longer waves that the mesh misses, so their shares, and those of the lowest frequencies, depend on the mesh.", "Tunnelling between branches is in the conductivity, and is left out of the shares of the heat and of the medians.", "An element's sites are numbered in the order in which the structure lists them.", "Wavevectors q are in the reciprocal axes of the conventional cell.", "The remaining notes are on the crystal's structure and ground state.", "The gap in r²SCAN+rVV10 is typically 20 to 30% too narrow, by our tests."], "structure": {"cell": {"a": 11.855, "b": 13.135, "c": 6.74, "beta": 111.67}, "sites": [["Y", "4e", 0, 0.0985, 0.25], ["In", "8f", 0.1224, 0.4131, 0.1566], ["Al", "4e", 0, 0.8272, 0.25], ["S", "8f", 0.1215, 0.2287, 0.0741], ["S", "8f", 0.1192, 0.411, 0.526], ["S", "8f", 0.1295, 0.0659, 0.6726]], "relaxed_in": "r²SCAN+rVV10", "starting_structure": "a calculated one from the Alexandria database"}, "values": {"conductivity_W_per_m_K": 1.6, "conductivity_by_axis_W_per_m_K": {"a": 1.7, "b": 1.4, "c": 1.7}, "isotopically_pure_conductivity_W_per_m_K": 1.6, "conductivity_in_100_nm_grains_W_per_m_K": 1.1, "conductivity_by_axis_within_one_100_nm_grain_W_per_m_K": {"a": 1.1, "b": 0.95, "c": 1.3}, "frequency_below_which_heat_is_carried_in_100_nm_grains_cm-1": {"50%": 38, "90%": 159}, "percent_of_heat_by_the_lowest_three_branches_in_100_nm_grains": 60, "lattice_thermal_diffusivity_mm2_per_s": 1.0, "isochoric_heat_capacity_MJ_per_m3_K": 1.53, "heat_carriers": {"median_free_path_nm": 33, "median_speed_km_per_s": 2.0, "median_lifetime_ps": 15, "percent_of_heat_capacity_that_carries_half_the_heat": 0.55}, "frequency_below_which_heat_is_carried_cm-1": {"50%": 31, "90%": 102}, "percent_of_heat_by_frequency_cm-1": {"0 to 20": 24, "20 to 40": 42, "40 to 60": 13, "60 to 80": 6, "80 to 100": 5, "100 to 120": 2, "120 to 140": 1, "140 to 160": 0, "160 to 180": 1, "180 to 200": 1, "over 200": 5}, "percent_of_heat_by_branch": {"1": 25, "2": 28, "3": 19, "4": 3, "5": 2, "6": 2, "7 to 60": 20}, "modes_that_carry_the_most_heat": [{"branch": 2, "at": "q = (1/5, 0, 0)", "equivalent_wavevectors": 2, "frequency_cm-1": 14, "speed_km_per_s": 2.3, "lifetime_ps": 180, "percent_of_heat": 5.5}, {"branch": 3, "at": "q = (0, 1/5, 0)", "equivalent_wavevectors": 2, "frequency_cm-1": 21, "speed_km_per_s": 4.0, "lifetime_ps": 49, "percent_of_heat": 3.9}, {"branch": 1, "at": "q = (1/5, 0, 0)", "equivalent_wavevectors": 2, "frequency_cm-1": 14, "speed_km_per_s": 2.3, "lifetime_ps": 120, "percent_of_heat": 3.6}, {"branch": 3, "at": "q = (0, 0, 1/7)", "equivalent_wavevectors": 2, "frequency_cm-1": 30, "speed_km_per_s": 3.4, "lifetime_ps": 37, "percent_of_heat": 3.3}, {"branch": 2, "at": "q = (0, 1/5, 0)", "equivalent_wavevectors": 2, "frequency_cm-1": 13, "speed_km_per_s": 2.5, "lifetime_ps": 100, "percent_of_heat": 3.2}, {"branch": 1, "at": "q = (1/5, 1/5, −1/7)", "equivalent_wavevectors": 4, "frequency_cm-1": 19, "speed_km_per_s": 2.3, "lifetime_ps": 51, "percent_of_heat": 3.0}, {"branch": 3, "at": "q = (1/5, 0, −1/7)", "equivalent_wavevectors": 2, "frequency_cm-1": 31, "speed_km_per_s": 3.4, "lifetime_ps": 32, "percent_of_heat": 2.7}, {"branch": 2, "at": "q = (0, 1/5, 1/7)", "equivalent_wavevectors": 4, "frequency_cm-1": 21, "speed_km_per_s": 2.0, "lifetime_ps": 40, "percent_of_heat": 1.8}], "heat_capacity_weighted_anharmonic_linewidth_percent_of_frequency": 2.6, "cubic_forces_at_classical_thermal_displacements_percent_of_harmonic": 19, "four_phonon_percent_of_heat_carrying_phonons_scattering": 10, "tunnelling_percent_of_conductivity": 13}, "ground_state": {"method": "r²SCAN+rVV10", "program": "dft", "energy_above_hull_meV_per_atom": 91, "magnetic_order": "none"}, "notes_on_the_results": {"notes": ["The conductivity would be 10% higher without four-phonon scattering, and unchanged in the relaxation-time approximation.", "Our own correction for the longest sound waves, which phono3py's mesh samples poorly, gives 14% of the conductivity.", "The grains' walls are taken to scatter every phonon. The conductivity in grains includes 0.20 W/(m K) of tunnelling, which was calculated again with the walls' scattering added to the modes' widths. The values by axis within one grain include tunnelling.", "Tunnelling isn't calculated again for the mean values without four-phonon scattering and with one isotope of each element, but is held at 0.20 W/(m K).", "By the fitted force constants, the lowest optical mode at Γ is 41 cm⁻¹, with 54% of its kinetic energy on Y, 27% on S (11% on S3) and 19% on In; and the lowest mode of the waves that double the cell, at the zone-boundary point q = (1, 0, 0), is 35 cm⁻¹, with 71% of its kinetic energy on In and 20% on S (14% on S2). Under 40 cm⁻¹ the fit can be off by tens of cm⁻¹, and can hide a weak instability. A mode can be low because its atoms are heavy, so these shares needn't show which atom is held most loosely.", "A separate calculation of its harmonic spectrum, by frozen waves, found no imaginary mode at its own wavevectors."]}, "run_times": {"this_property": ["Drawing of randomly displaced supercells: 2 s on 4 vCPUs (AMD EPYC).", "r²SCAN+rVV10 single point, 74 runs: from 7 s (60 atoms, 6 k-points) to 61 s (100 atoms, 9 k-points) on 16 vCPUs, summing to 22 min.", "r²SCAN DFPT permittivity and Born charges with their ground state (20 atoms, 36 k-points, further k-points of its own for the field's response): 52 s on 16 vCPUs (Intel Xeon).", "phono3py and FourPhonon, phonon Boltzmann transport with three-phonon scattering and randomly sampled four-phonon processes, after a fit of force constants to given forces (20 atoms, 350 three-phonon q-points): 8.6 min on 16 vCPUs (AMD EPYC).", "Together these used 8.4 vCPU-hours."]}}